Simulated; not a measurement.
{"series": "Capture at the (+1/0) level of Sn_In in bixbyite In₂O₃, alone and with a neighbouring defect", "what_changes": "the neighbour", "about": "These values are gathered from the members' own records, and the series may have further members that aren't given here. A pair of members is compared in the methods that have both. The methods disagree on it if two put it in opposite orders, each by more than any stated margin, and it's otherwise too close to tell if one is within that margin. Signs are counted likewise. A percentage is null where the mean size is within the margin. Agreement between methods doesn't show that they're right.", "quantities": [{"quantity": "the level above the valence band, in eV", "methods_and_checks": ["DFT, in supercells of 120 to 224 sites, with the screened hybrid HSE06, r²SCAN with 1/ε∞ of exact exchange (DD-r²SCAN), the middle-range hybrid HISS and plain r²SCAN. Each has its own band edges and its own curves, along the line between the two charges' minima. A small v is a vacancy. HSE06's levels passed their lab check, missing 55 measured ones, mostly in Si, Ge and GaN, by 0.13 eV on average (10% of the gap), while HISS's and r²SCAN's failed it. HSE06's differences within a host missed by 0.14 eV, nearly their own mean size, its only three in oxides were about 0.4 eV too shallow, and no gate oxide or silicon nitride was checked."], "members": [{"member": "Sn_In–v_In", "note": "It lies on site 1 of In's 2 kinds (6 O at a mean 2.18 Å in the crystal) and site 2 of In's 2 kinds (6 O at a mean 2.19 Å in the crystal). 0 is never the stable charge. Its own record has further notes.", "HSE06": 1.9, "DD-r²SCAN": 2.35, "HISS": 2.39, "r²SCAN": 1.07}, {"member": "C_O–Sn_In", "note": "It lies on site 1 of In's 2 kinds (6 O at a mean 2.18 Å in the crystal). +1 is never the stable charge. Its own record has further notes.", "HSE06": 2.3, "DD-r²SCAN": 2.54, "HISS": 2.72, "r²SCAN": 1.38}, {"member": "N_O–Sn_In", "note": "It lies on site 1 of In's 2 kinds (6 O at a mean 2.18 Å in the crystal).", "HSE06": 1.39, "DD-r²SCAN": 1.99, "HISS": 1.99, "r²SCAN": 0.76}, {"member": "Mg_In–Sn_In", "note": "It lies on site 1 of In's 2 kinds (6 O at a mean 2.18 Å in the crystal) and site 2 of In's 2 kinds (6 O at a mean 2.19 Å in the crystal). Its own record has further notes. It's outside the gap in r²SCAN.", "HSE06": 0.52, "DD-r²SCAN": 1.04, "HISS": 0.99, "r²SCAN": -0.02}, {"member": "Sn_In–Zn_In", "note": "It lies on site 1 of In's 2 kinds (6 O at a mean 2.18 Å in the crystal) and site 2 of In's 2 kinds (6 O at a mean 2.19 Å in the crystal). Its own record has further notes. The search for starts, in HSE06 or r²SCAN, met a state well under its own lowest Sn_In–Zn_In(+1), at this charge or another, in which the host had rearranged further or another defect had formed. That state wasn't taken as a start.", "HSE06": 0.5, "DD-r²SCAN": 1.01, "HISS": 0.93, "r²SCAN": 0.18}], "agreement": {"margin": 0.03, "all methods": {"on_each_member's_sign": {"agree": 4, "disagree": 0, "too_close_to_tell": 1}, "on_each_pair's_order": {"agree": 9, "disagree": 1}}, "DD-r²SCAN against HSE06": {"on_each_member's_sign": {"agree": 5, "disagree": 0}, "on_each_pair's_order": {"agree": 9, "disagree": 0, "too_close_to_tell": 1}, "mean_difference": 0.464, "mean_absolute_difference_as_percent_of_the_mean_size": 35.1, "mean_absolute_difference_in_changes_between_members_as_percent_of_their_mean_size": 15.9}, "HISS against HSE06": {"on_each_member's_sign": {"agree": 5, "disagree": 0}, "on_each_pair's_order": {"agree": 9, "disagree": 0, "too_close_to_tell": 1}, "mean_difference": 0.482, "mean_absolute_difference_as_percent_of_the_mean_size": 36.5, "mean_absolute_difference_in_changes_between_members_as_percent_of_their_mean_size": 8.4}, "r²SCAN against HSE06": {"on_each_member's_sign": {"agree": 4, "disagree": 0, "too_close_to_tell": 1}, "on_each_pair's_order": {"agree": 9, "disagree": 0, "too_close_to_tell": 1}, "mean_difference": -0.648, "mean_absolute_difference_as_percent_of_the_mean_size": 49.0, "mean_absolute_difference_in_changes_between_members_as_percent_of_their_mean_size": 29.9}}}, {"quantity": "the mean of the two charges' relaxation energies, in eV", "methods_and_checks": ["DFT, in supercells of 120 to 224 sites, with the screened hybrid HSE06, r²SCAN with 1/ε∞ of exact exchange (DD-r²SCAN), the middle-range hybrid HISS and plain r²SCAN. Each has its own band edges and its own curves, along the line between the two charges' minima. A small v is a vacancy. These missed their lab check: 20 in HSE06, mostly in GaN, were too large by 0.17 eV on average (53% of their mean), as an offset and not a factor, though changes within a host were good to 28%."], "members": [{"member": "Sn_In–v_In", "note": "It lies on site 1 of In's 2 kinds (6 O at a mean 2.18 Å in the crystal) and site 2 of In's 2 kinds (6 O at a mean 2.19 Å in the crystal). 0 is never the stable charge. Its own record has further notes.", "HSE06": 1.44, "DD-r²SCAN": 1.52, "HISS": 1.61, "r²SCAN": 1.1}, {"member": "C_O–Sn_In", "note": "It lies on site 1 of In's 2 kinds (6 O at a mean 2.18 Å in the crystal). +1 is never the stable charge. Its own record has further notes. HSE06's, DD-r²SCAN's, HISS's and r²SCAN's rest on an extended curve.", "DD-r²SCAN": 2.58}, {"member": "N_O–Sn_In", "note": "It lies on site 1 of In's 2 kinds (6 O at a mean 2.18 Å in the crystal).", "HSE06": 1.03, "DD-r²SCAN": 1.13, "HISS": 1.24, "r²SCAN": 0.84}, {"member": "Mg_In–Sn_In", "note": "It lies on site 1 of In's 2 kinds (6 O at a mean 2.18 Å in the crystal) and site 2 of In's 2 kinds (6 O at a mean 2.19 Å in the crystal). Its own record has further notes. HSE06's, DD-r²SCAN's and r²SCAN's rest on an extended curve.", "HSE06": 1.09, "DD-r²SCAN": 1.26, "HISS": 1.37}, {"member": "Sn_In–Zn_In", "note": "It lies on site 1 of In's 2 kinds (6 O at a mean 2.18 Å in the crystal) and site 2 of In's 2 kinds (6 O at a mean 2.19 Å in the crystal). Its own record has further notes. r²SCAN's rests on an extended curve.", "DD-r²SCAN": 1.08, "HISS": 1.27, "r²SCAN": 0.47}]}, {"quantity": "the classical barrier to capturing an electron, in eV, where the level is in the gap and the curves give one under 2.5", "methods_and_checks": ["DFT, in supercells of 120 to 224 sites, with the screened hybrid HSE06, r²SCAN with 1/ε∞ of exact exchange (DD-r²SCAN), the middle-range hybrid HISS and plain r²SCAN. Each has its own band edges and its own curves, along the line between the two charges' minima. A small v is a vacancy. These missed their lab check: half of 16 in HSE06 were 0.12 to 2.3 eV where the measured activation energy is under 0.09, so a high one doesn't show that the real capture is slow."], "members": [{"member": "Sn_In–v_In", "note": "It lies on site 1 of In's 2 kinds (6 O at a mean 2.18 Å in the crystal) and site 2 of In's 2 kinds (6 O at a mean 2.19 Å in the crystal). 0 is never the stable charge. Its own record has further notes.", "DD-r²SCAN": 0.02, "HISS": 0.03}, {"member": "C_O–Sn_In", "note": "It lies on site 1 of In's 2 kinds (6 O at a mean 2.18 Å in the crystal). +1 is never the stable charge. Its own record has further notes."}, {"member": "N_O–Sn_In", "note": "It lies on site 1 of In's 2 kinds (6 O at a mean 2.18 Å in the crystal).", "HSE06": 0.0, "DD-r²SCAN": 0.02, "HISS": 0.01, "r²SCAN": 0.0}, {"member": "Mg_In–Sn_In", "note": "It lies on site 1 of In's 2 kinds (6 O at a mean 2.18 Å in the crystal) and site 2 of In's 2 kinds (6 O at a mean 2.19 Å in the crystal). Its own record has further notes.", "HSE06": 0.08}, {"member": "Sn_In–Zn_In", "note": "It lies on site 1 of In's 2 kinds (6 O at a mean 2.18 Å in the crystal) and site 2 of In's 2 kinds (6 O at a mean 2.19 Å in the crystal). Its own record has further notes."}]}, {"quantity": "the classical barrier to capturing a hole, in eV, where the level is in the gap and the curves give one under 2.5", "methods_and_checks": ["DFT, in supercells of 120 to 224 sites, with the screened hybrid HSE06, r²SCAN with 1/ε∞ of exact exchange (DD-r²SCAN), the middle-range hybrid HISS and plain r²SCAN. Each has its own band edges and its own curves, along the line between the two charges' minima. A small v is a vacancy. These missed their lab check: half of 16 in HSE06 were 0.12 to 2.3 eV where the measured activation energy is under 0.09, so a high one doesn't show that the real capture is slow."], "members": [{"member": "Sn_In–v_In", "note": "It lies on site 1 of In's 2 kinds (6 O at a mean 2.18 Å in the crystal) and site 2 of In's 2 kinds (6 O at a mean 2.19 Å in the crystal). 0 is never the stable charge. Its own record has further notes. HSE06's, DD-r²SCAN's and r²SCAN's rest on an extended curve.", "HSE06": 0.05, "r²SCAN": 0.0}, {"member": "C_O–Sn_In", "note": "It lies on site 1 of In's 2 kinds (6 O at a mean 2.18 Å in the crystal). +1 is never the stable charge. Its own record has further notes.", "r²SCAN": 0.04}, {"member": "N_O–Sn_In", "note": "It lies on site 1 of In's 2 kinds (6 O at a mean 2.18 Å in the crystal). DD-r²SCAN's and r²SCAN's rest on an extended curve.", "HSE06": 0.09, "r²SCAN": 0.0}, {"member": "Mg_In–Sn_In", "note": "It lies on site 1 of In's 2 kinds (6 O at a mean 2.18 Å in the crystal) and site 2 of In's 2 kinds (6 O at a mean 2.19 Å in the crystal). Its own record has further notes. HSE06's, DD-r²SCAN's and HISS's rest on an extended curve.", "HSE06": 0.04, "DD-r²SCAN": 0.0, "HISS": 0.02}, {"member": "Sn_In–Zn_In", "note": "It lies on site 1 of In's 2 kinds (6 O at a mean 2.18 Å in the crystal) and site 2 of In's 2 kinds (6 O at a mean 2.19 Å in the crystal). Its own record has further notes. DD-r²SCAN's, HISS's and r²SCAN's rest on an extended curve.", "HSE06": 0.01, "DD-r²SCAN": 0.03, "HISS": 0.01, "r²SCAN": 0.04}]}]}